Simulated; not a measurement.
{"formula": "Li2HfF6", "space_group": "P-31m", "property": "point defect", "of": {"defect": "O on F's site"}, "method": {"name": "HSE06 supercell at one k-point, with the atoms held where r²SCAN left them after a search in PBEsol, and corrected for its size", "program": "VASP 6.6.1, with our DFT code for the band gap and the permittivities, and pydefect 0.10.1 for the correction"}, "notes": ["Charges from +3 to −1 were calculated, in a supercell of 72 atoms whose images lie 9.9 Å apart. There, at one mean-value k-point, away from Γ, VASP relaxed 18 defect structures with PBEsol, and then, with r²SCAN, the best at each charge that the defect held. A relaxation stops, often at its first step in the second functional, once it is predicted to gain under 4 meV more in the first or 8 meV in the second, and that gain is counted. One that runs out of steps may have up to 50 meV left. The size correction (after Kumagai and Oba) uses a static permittivity of 7.9 to 9.8 by axis.", "The remaining notes are on the crystal's structure and ground state.", "The gap of a halide in r²SCAN is typically 25 to 35% too narrow, by our tests."], "caution": "Some of these results are doubtful; see the notes after them.", "values": {"stable_charges": null, "transition_levels": null}, "structure": {"cell": {"a": 4.942, "c": 4.62}, "sites": [["Li", "2c", "1/3", "2/3", 0], ["Hf", "1b", 0, 0, 0.5], ["F", "6k", 0.3293, 0, 0.2442]], "relaxed_in": "r²SCAN", "starting_structure": "a measured one from the Crystallography Open Database"}, "ground_state": {"method": "r²SCAN", "program": "our DFT code", "energy_above_hull_meV_per_atom": 0, "magnetic_order": "none"}, "notes_on_the_results": {"notes": ["VASP then ran HSE06 on five of the defect's structures and on the perfect cell, with the atoms held. Those are the states that were stable in r²SCAN or might become so, and the hybrid hasn't tested any other charge. The valence-band top is the perfect cell's highest level, moved by r²SCAN's step from its k-point to the true top, and the gap of 9.9 eV is HSE06's by our DFT code. These values leave out spin–orbit coupling, which narrows the ground state's gap by 0.08 eV.", "Its levels in HSE06 aren't settled, since not every run finished soundly.", "Counting from the valence-band top, the study from r²SCAN's energies, in the same gap, has (+2/+1) at 1.06 eV; (+1/0) at 2.29 eV; (0/−1) at 4.44 eV.", "These further numbers aren't settled. By HSE06's own states, at +2, +1, 0 and −1, (+2/+1) lies 1.24 eV above the valence-band top, (+1/0) lies 2.34 eV above the valence-band top and (0/−1) lies 4.50 eV above the valence-band top.", "The remaining notes are on the crystal's structure and ground state.", "Learned potentials relaxed some other structures of this formula and put them higher, and DFT didn't calculate them, so one may still be lower."], "on_the_method": {"known_error": "Only two deep acceptors' levels were checked, which were 0.06 and 0.13 eV deeper than measured."}}, "run_times": {"this_property": ["Our DFT code, r²SCAN single point (9 atoms, 5×5×5 k-mesh): 7 s on 4 vCPUs (Intel Xeon).", "Our DFT code, HSE06 single point with band energies (9 atoms, 4×4×4 k-mesh, bands at 2 k-points): 8 s on 16 vCPUs (AMD EPYC).", "Our DFT code, r²SCAN single point with band energies (9 atoms, 252 k-points, bands at 4 k-points): 10 s on 4 vCPUs (Intel Xeon).", "Our DFT code, r²SCAN DFPT Γ-point phonons, permittivity and Born charges with their ground state (9 atoms, 5×5×5 k-mesh, further k-points of its own for the field's response): 13 s on 16 vCPUs (Intel Xeon).", "pydefect, finite-size charge corrections, 23 runs: 2 to 3 s each on 4 vCPUs, summing to 50 s.", "Its runs, timed or not, include those on the perfect crystal, and the semilocal search for the defect's structures."]}}